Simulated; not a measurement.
{"formula": "In2Te2S", "space_group": "Imm2", "property": "Seebeck coefficient against doping and temperature", "of": {"carriers": "electrons"}, "method": {"name": "Boltzmann equation at a constant relaxation time, on r²SCAN's bands with spin–orbit coupling and without rVV10", "program": "The DFT code and BoltzTraP2 26.3.1"}, "notes": ["BoltzTraP2 interpolated the bands from 319 k-points that symmetry leaves distinct, and misses further points near the edges by about 1 meV.", "Each mass is that of one parabolic band with as many electrons and the same conductivity or Seebeck coefficient.", "The values without an axis are for grains of all orientations side by side.", "While one sign of carrier conducts, the coefficient depends on how the relaxation time changes with energy, and not on its length. The second set of values has scattering in proportion to the density of states, which in doped crystals missed measurements by more, nearly always falling short, and sometimes had the wrong sign.", "Doping only moves the Fermi level in the static crystal's bands, which is crude at 10²¹ per cm³. Phonon drag and polarons are left out, and whether the crystal can be so doped or so heated isn't calculated.", "The remaining notes are on the crystal's structure and ground state.", "The gap in r²SCAN+rVV10 is typically 20 to 30% too narrow, by our tests.", "With spin–orbit coupling a gap in r²SCAN+rVV10 is usually too narrow, so it needn't be nearer the real one than the gap without."], "caution": "Some of these results are doubtful; see the notes after them.", "values": {"net_doping_per_cm3": [1e+18, 1e+19, 1e+20, 1e+21], "seebeck_coefficient_microvolt_per_K": {"300 K": [-265, -108, -92, -37], "600 K": [-415, -246, -163, -70], "900 K": [-551, -364, -222, -100]}, "seebeck_coefficient_with_scattering_by_density_of_states_microvolt_per_K": {"300 K": [-215, -54, 27, -7], "600 K": [-303, -118, 7, -18], "900 K": [-383, -191, -40, -22]}, "seebeck_coefficient_by_axis_microvolt_per_K": {"a": {"300 K": [-268, -107, -75, -41], "600 K": [-401, -228, -142, -77], "900 K": [-528, -341, -205, -106]}, "b": {"300 K": [-267, -114, -110, -35], "600 K": [-444, -279, -184, -68], "900 K": [-583, -394, -238, -97]}, "c": {"300 K": [-259, -100, -72, -37], "600 K": [-389, -217, -141, -71], "900 K": [-518, -333, -203, -100]}}, "conductivity_over_relaxation_time_1e18_per_ohm_m_s": {"300 K": [0.16, 1.5, 9.5, 69], "600 K": [0.13, 1.2, 9.1, 67], "900 K": [0.1, 0.97, 8.3, 63]}, "conductivity_over_relaxation_time_by_axis_1e18_per_ohm_m_s": {"a": {"300 K": [0.16, 1.5, 8.4, 49], "600 K": [0.13, 1.2, 7.7, 49], "900 K": [0.091, 0.87, 6.8, 47]}, "b": {"300 K": [0.17, 1.6, 14, 120], "600 K": [0.15, 1.5, 14, 110], "900 K": [0.14, 1.4, 13, 110]}, "c": {"300 K": [0.14, 1.3, 5.8, 38], "600 K": [0.11, 0.94, 5.6, 37], "900 K": [0.07, 0.67, 5.1, 35]}}, "undoped_seebeck_coefficient_microvolt_per_K": {"900 K": -492}, "undoped_seebeck_coefficient_with_scattering_by_density_of_states_microvolt_per_K": {"900 K": -711}, "undoped_seebeck_coefficient_by_axis_microvolt_per_K": {"a": {"900 K": -493}, "b": {"900 K": -534}, "c": {"900 K": -408}}, "undoped_conductivity_over_relaxation_time_1e18_per_ohm_m_s": {"900 K": 0.0014}, "undoped_conductivity_over_relaxation_time_by_axis_1e18_per_ohm_m_s": {"a": {"900 K": 0.0013}, "b": {"900 K": 0.002}, "c": {"900 K": 0.001}}, "undoped_carriers_of_each_sign_per_cm3": {"900 K": 1.1e+16}, "fermi_level_above_the_conduction_band_bottom_eV": {"300 K": [-0.01, 0.09, 0.25, 0.49], "600 K": [-0.1, 0.04, 0.21, 0.47], "900 K": [-0.23, -0.05, 0.16, 0.45]}, "conductivity_mass_in_electron_masses": {"300 K": [0.18, 0.19, 0.3, 0.41], "600 K": [0.22, 0.23, 0.31, 0.42], "900 K": [0.28, 0.29, 0.34, 0.45]}, "seebeck_mass_in_electron_masses": {"300 K": [0.17, 0.18, 0.7, 1.2], "600 K": [0.27, 0.33, 0.74, 1.2], "900 K": [0.52, 0.57, 0.83, 1.2]}, "highest_power_factor_over_relaxation_time_1e10_W_per_m_K2_s": {"300 K": 11, "600 K": 36, "900 K": 65}, "doping_at_that_power_factor_per_cm3": {"300 K": 3e+20, "600 K": 5e+20, "900 K": 6e+20}, "seebeck_coefficient_at_that_power_factor_microvolt_per_K": {"300 K": -70, "600 K": -101, "900 K": -123}, "with_a_coefficient_of_at_least_100_microvolt_per_K": {"highest_power_factor_over_relaxation_time_1e10_W_per_m_K2_s": {"300 K": 1.8}, "doping_at_that_power_factor_per_cm3": {"300 K": 1e+19}, "seebeck_coefficient_at_that_power_factor_microvolt_per_K": {"300 K": -100}}, "gap_of_these_bands_eV": 1.31}, "structure": {"cell": {"a": 4.362, "b": 12.73, "c": 5.889}, "sites": [["In", "4d", 0, 0.1507, 0], ["Te", "4d", 0, 0.3532, 0.1906], ["S", "2a", 0, 0, 0.2505]], "relaxed_in": "r²SCAN+rVV10", "starting_structure": "a calculated one, made by putting other elements into a structure from the Materials Project or the Crystallography Open Database and relaxing it with the learned potential PET-OMat"}, "ground_state": {"method": "r²SCAN+rVV10", "program": "dft", "energy_above_hull_meV_per_atom": 45, "magnetic_order": "none"}, "notes_on_the_results": {"notes": ["The bands have a gap of 1.31 eV, against a gap of 1.49 eV without spin–orbit coupling.", "Within 0.3 eV of their bottom, the conduction bands have minima at Γ (one valley), at the zone-boundary point k = (0, 1, 0) (one valley, 0.20 eV higher) and at the zone-boundary point k = (0.5, 0, 0.5) (2 valleys, 0.27 eV higher). Here k is in the reciprocal axes of the conventional cell. Valleys with a barrier of under 15 meV between them count as one.", "The undoped values hang on the gap, and the coefficient above all on the assumption that electrons and holes have the same relaxation time. At 900 K they hold only for a perfect crystal, since a real one's defects can outnumber so few carriers. At 300 and 600 K the gap is too wide for the sums to give them.", "The highest power factor is sought among the dopings of 10¹⁷ to 10²¹ per cm³ that give the coefficient the carriers' own sign, and leave the Fermi level within 0.5 eV of the gap. At 300 K its coefficient is under 100 μV/K in size, so the carriers' own conduction of heat would leave a poor thermoelectric."], "on_the_method": {"known_error": "In our only tests with gaps over 1 eV in r²SCAN, on three oxides and TiCoSb, whose gaps reach 2.2 eV, it fell short of all 14 measured coefficients, typically by a third."}}, "run_times": {"this_property": ["r²SCAN single point, 2 runs (5 atoms): 10 s (240 k-points) and 12 s (64 k-points) on 4 vCPUs (AMD EPYC).", "r²SCAN single point with band energies, 2 runs (5 atoms, 64 k-points): 9 s (bands at 22 k-points) and 14 s (bands at 78 k-points) on 4 vCPUs (AMD EPYC).", "r²SCAN+SOC single point with band energies, 3 runs (5 atoms, 64 k-points): from 12 s (bands at 48 k-points) to 29 s (bands at 158 k-points) on 16 vCPUs (AMD EPYC), summing to 64 s.", "r²SCAN+SOC single point with band energies (5 atoms, 64 k-points, bands at 25 k-points): 24 s on 4 vCPUs (AMD EPYC).", "BoltzTraP2, band interpolation and Boltzmann transport (5 atoms, 10 bands, 319 irreducible k-points): 25 s on 4 vCPUs (AMD EPYC).", "BoltzTraP2, band interpolation and search for valleys (5 atoms, 10 bands, 319 irreducible k-points): 17 s on 4 vCPUs (AMD EPYC).", "Together these used 24 vCPU-minutes."]}}